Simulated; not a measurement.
{"formula": "Fr2PbF6", "space_group": "P-3m1", "property": "spin–orbit splittings at the band edges", "method": {"name": "r²SCAN with spin–orbit coupling", "program": "dft", "known_error": "In our tests on 11 semiconductors with no atom heavier than tellurium, r²SCAN's split-off energies were typically 5% under the measured ones (in Carrier and Wei, arXiv:cond-mat/0403409), while its gaps are usually too narrow, and its spin splittings have had only one test against measurement (Sakano et al., arXiv:1205.3005)."}, "notes": ["The bands, and so the gap, were made self-consistent with spin–orbit coupling, with no atom moved.", "The crystal has an inversion, which with time reversal keeps every level twofold, so no band's spins are split.", "The remaining notes are on the crystal's structure and ground state.", "Rough estimates, from structures that learned potentials relaxed, put some other structures of this formula higher, and DFT didn't calculate them.", "Nearly all the compounds of Fr from which the hull is built are copies of like elements' compounds, so a missing competing phase is likelier than usual.", "The gap of a halide in r²SCAN is typically 25 to 35% too narrow, by our tests.", "With spin–orbit coupling a gap in r²SCAN is usually too narrow, so it needn't be nearer the real one than the gap without."], "values": {"r²SCAN_gap_without_the_coupling_eV": 4.39, "r²SCAN_gap_with_the_coupling_eV": 4.11, "valence_top_at": "Γ", "conduction_bottom_at": "Γ", "valence_spin_splitting_meV": 0, "valence_spin_splitting_coefficient_α_eV_Å": 0, "conduction_spin_splitting_meV": 0, "conduction_spin_splitting_coefficient_α_eV_Å": 0}, "structure": {"cell": {"a": 6.55, "c": 5.093}, "sites": [["Fr", "2d", "1/3", "2/3", 0.2976], ["Pb", "1a", 0, 0, 0], ["F", "6i", 0.1539, 0.8461, 0.7774]], "relaxed_in": "r²SCAN", "starting_structure": "a guess, made by putting other elements into another crystal's structure, with its cell estimated from like compounds, by learned potentials and a fit to DFT's volumes"}, "ground_state": {"method": "r²SCAN", "program": "dft", "energy_above_hull_meV_per_atom": 0, "magnetic_order": "none"}, "notes_on_the_results": {"notes": ["Without the coupling, neither edge is a threefold level that lies clear of the other bands, so no split-off energy is given."]}, "run_times": {"this_property": ["r²SCAN+SOC single point with band energies (9 atoms, 60 k-points, with a search for the band edges over many further k-points): 33 s on 16 vCPUs (AMD EPYC)."]}}